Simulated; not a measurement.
{"formula": "Tl3V5O14", "space_group": "P31m", "property": "refractive index and optical absorption", "method": {"name": "r²SCAN by independent particles, moved to HSE06's gap, without excitons, local fields, phonons or spin–orbit coupling", "program": "dft", "known_error": "In our tests on 54 crystals with direct gaps over 1.2 eV, it missed the refractive index measured below the gap by 3% on average, while Abbe numbers were about a quarter too high, and absorption near the edge was often only half the measured."}, "notes": ["If p, d or f levels of Tl form a band edge, spin–orbit coupling mixes them, which can brighten a weak or forbidden transition, though not one that parity forbids.", "The onsets share the error of HSE06's gap. In our tests on 25 oxides of early transition metals to which it gave 2 to 4 eV, HSE06 missed the measured gap, mostly an edge of absorption, by 0.4 eV on average, and was usually too wide.", "The remaining notes are on the crystal's structure and ground state.", "In our tests on thirteen oxides of pentavalent V, the gap in r²SCAN was from 13% narrower than the measured one to 30% wider, and more often wider."], "values": {"refractive_index_at_long_wavelengths": 2.25, "electronic_permittivity": 5.07, "refractive_index_at_589_nm": 2.39, "refractive_index_at_589_nm_by_polarisation": {"across c": 2.43, "along c": 2.31}, "birefringence_at_long_wavelengths": 0.056, "birefringence_at_589_nm": 0.127, "abbe_number": 10, "onset_of_direct_absorption_at_1_per_μm_eV": 2.98, "onset_above_band_gap_eV": 0.05, "onset_of_direct_absorption_at_10_per_μm_eV": 3.36, "direct_absorption_at_589_nm_per_μm": 0, "efficiency_of_an_ideal_solar_cell_0.5_μm_thick_by_direct_absorption_percent": 4.8}, "structure": {"cell": {"a": 8.685, "c": 5.183}, "sites": [["Tl", "3c", 0.3889, 0, 0], ["V", "2b", "1/3", "2/3", 0.4713], ["V", "3c", 0.7719, 0, 0.4792], ["O", "2b", "1/3", "2/3", 0.7857], ["O", "3c", 0.1676, 0, 0.409], ["O", "3c", 0.7539, 0, 0.7856], ["O", "6d", 0.1688, 0.7072, 0.3558]], "relaxed_in": "r²SCAN", "starting_structure": "a measured one from the Crystallography Open Database"}, "ground_state": {"method": "r²SCAN", "program": "dft", "energy_above_hull_meV_per_atom": 0, "magnetic_order": "none"}, "notes_on_the_results": {"notes": ["Every transition is moved up by 0.83 eV, which makes the least direct gap 2.94 eV, as in HSE06. That is also its band gap, to within 0.02 eV.", "The transition across r²SCAN's least direct gap, at Γ, is weak: its Kane energy 2|p|²/m is 0.09 eV, as a mean over polarisations (0.10 across c and 0.07 along c). Several states lie at each end, and the Kane energy is summed over those at one end. The first transition at that point whose mean Kane energy is 1 eV or more lies 0.69 eV higher.", "The polarisations' onsets lie close together: their spread, from where one reaches 1 per μm to where all do, is 0.02 eV.", "Up to 10 eV, the mean ε₂, smoothed, has peaks of 5.6 at 3.6 eV, 5.4 at 5.1 eV, 7.3 at 8.0 eV and 7.0 at 8.9 eV.", "Sunlight (AM1.5G) offers 2.3 mA/cm² above the band gap of 2.92 eV, of which a film 500 nm thick on a mirror, with no reflection at its front, absorbs 2.0. With only the radiative loss of a perfect absorber with that gap, a film's efficiency would be 4.8%."]}, "run_times": {"this_property": ["HSE06 single point with band energies (22 atoms, 45 k-points, bands at 3 k-points): 48 s on 16 vCPUs (AMD EPYC).", "r²SCAN single point with independent-particle optics, 2 runs (22 atoms, 48 k-points): 48 s (1 k-point for the optics, 58 empty bands) and 11 min (96 empty bands) on 4 vCPUs (AMD EPYC).", "Together these used 60 vCPU-minutes."]}}